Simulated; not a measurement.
{"formula": "SrHfO3", "space_group": "Pnma", "property": "point defect", "of": {"defect": "interstitial Hf"}, "method": {"name": "DD-RSH-CAM supercell at one k-point, with the atoms relaxed from where r²SCAN left them after a search in PBEsol, and corrected for its size", "program": "VASP 6.6.1, with our DFT code for the band gap and the permittivities, and pydefect 0.10.1 for the correction", "known_error": "This sort of defect wasn't checked systematically, but donors' levels deeper than 0.1 eV were 0.4 eV from measured ones on average, and anion vacancies' 0.2 eV; those tests had no relaxation in the hybrid."}, "notes": ["Charges from +4 to −4 were calculated, in a supercell of 80 atoms whose images lie 11.5 Å apart. There, at one mean-value k-point, away from Γ, VASP relaxed 54 defect structures with PBEsol, and then, with r²SCAN, the best at each charge that the defect held. A relaxation stops, often at its first step in the second functional, once it is predicted to gain under 4 meV more in the first or 8 meV in the second, and that gain is counted. One that runs out of steps may have up to 50 meV left. The size correction (after Kumagai and Oba) uses a static permittivity of 27 to 31 by axis.", "Only its likeliest places were calculated, so a lower one may have been missed.", "The remaining notes are on the crystal's structure and ground state.", "The gap in r²SCAN is typically 20 to 30% too narrow, by our tests.", "With spin–orbit coupling a gap in r²SCAN is usually too narrow, so it needn't be nearer the real one than the gap without."], "caution": "Some of these results are doubtful; see the notes after them.", "structure": {"cell": {"a": 5.798, "b": 8.164, "c": 5.768}, "sites": [["Sr", "4c", 0.0264, 0.25, 0.4943], ["Hf", "4a", 0, 0, 0], ["O", "4c", 0.4849, 0.25, 0.5694], ["O", "8d", 0.2176, 0.5365, 0.7175]], "relaxed_in": "r²SCAN", "starting_structure": "a calculated one from the Materials Project"}, "values": {"stable_charges": null, "transition_levels": null}, "ground_state": {"method": "r²SCAN", "program": "our DFT code", "energy_above_hull_meV_per_atom": 0, "magnetic_order": "none"}, "notes_on_the_results": {"notes": ["VASP then relaxed the perfect cell and nine of the defect's structures in DD-RSH-CAM, on the same lattice. The perfect cell's atoms moved by up to 0.02 Å, which gained 0.02 eV, and the defect's structures were given the same moves beforehand. The valence-band top is the perfect cell's highest level, moved by r²SCAN's step from its k-point to the true top. The gap of 7.21 eV is DD-RSH-CAM's by our DFT code on r²SCAN's structure, less the 0.01 eV by which relaxing narrowed it at the cell's k-point. These values leave out spin–orbit coupling, which narrows the ground state's gap by 0.11 eV. DD-RSH-CAM's share of exact exchange falls from 100% at short range to 24% at long range, which is the inverse of the crystal's electronic permittivity, and is half way between at 0.3 Å. Where a band edge is made of d levels whose shell isn't full, DD-RSH-CAM's gap can be far too wide: by 1 to 3 eV in the monoxides from MnO to NiO (Liu et al., 2020, J. Phys.: Condens. Matter 32, 015502). In our tests it is 0.7 eV too wide in TiO₂, whose shell is empty, and in LiCoO₂, whose cobalt has no moment, it is 6.5 eV where HSE06 gives 4.2.", "With r²SCAN, VASP also ran the states that are stable or nearly so in a larger supercell, of 200 atoms whose images lie 15.3 Å apart, but at a charge of −2, a carrier that was held in the first cell didn't stay localised there. So they all keep the first cell's energies, of which that state's is less sure than usual.", "Its levels in DD-RSH-CAM aren't settled, since at a charge of −4 a carrier has a wide orbital, which in so small a cell gains up to 0.4 eV too much by exchange with itself.", "Counting from the valence-band top, the study from r²SCAN's energies, in HSE06's gap of 5.9 eV, has (+4/+2) at 4.44 eV; (+2/+1) at 4.93 eV; (+1/0) at 4.94 eV; (0/−1) at 5.52 eV; (−1/−2) at 5.81 eV. That puts (+4/+2) 1.41 eV, (+2/+1) 0.93 eV, (+1/0) 0.92 eV, (0/−1) 0.33 eV and (−1/−2) 0.05 eV below HSE06's conduction-band bottom.", "These further numbers aren't settled. By DD-RSH-CAM's own states, at +4, +3, +2, +1, 0, −1, −2, −3 and −4, (+4/+2) lies 1.99 eV below the conduction-band bottom, (+2/0) lies 1.32 eV below the conduction-band bottom, (0/−1) lies 0.64 eV below the conduction-band bottom, (−1/−2) lies 0.33 eV below the conduction-band bottom, (−2/−3) lies 0.11 eV below the conduction-band bottom and (−3/−4) lies 0.07 eV below the conduction-band bottom. The energy of so spread an electron depends on the cell. At its one k-point, the perfect crystal's lowest empty level lies 0.21 eV above the conduction-band bottom, and the electron gains up to 0.42 eV by exchange with itself."]}, "run_times": {"this_property": ["Our DFT code, r²SCAN DFPT permittivity and Born charges with their ground state (20 atoms, 36 k-points, further k-points of its own for the field's response): 71 s on 4 vCPUs (AMD EPYC).", "Our DFT code, RPA@r²SCAN dielectric matrix at one q-point with its ground state (20 atoms, 2 k-points, 1,139 empty bands, 150 eV screening cutoff): 16 s on 16 vCPUs (AMD EPYC).", "Our DFT code, DD-RSH-CAM single point (20 atoms, 24 k-points): 60 s on 16 vCPUs (AMD EPYC).", "Our DFT code, DD-RSH-CAM's screened stand-in single point with band energies (20 atoms, 24 k-points, bands at 5 k-points): 2.7 min on 16 vCPUs (Intel Xeon).", "Our DFT code, r²SCAN single point (20 atoms, 36 k-points): 7 s on 4 vCPUs (AMD EPYC 9R45).", "Our DFT code, HSE06 single point with band energies (20 atoms, 24 k-points, bands at 5 k-points): 2.0 min on 16 vCPUs (AMD EPYC).", "Our DFT code, r²SCAN single point with band energies (20 atoms, 64 k-points, bands at 4 k-points): 17 s on 4 vCPUs (AMD EPYC).", "Our DFT code, r²SCAN DFPT Γ-point phonons, permittivity and Born charges with their ground state (20 atoms, 36 k-points, further k-points of its own for the field's response): 66 s on 16 vCPUs (AMD EPYC).", "pydefect, finite-size charge corrections, 70 runs: 2 to 4 s each on 4 vCPUs, summing to 3.1 min.", "Its runs, timed or not, include those on the perfect crystal, and the semilocal search for the defect's structures."]}}